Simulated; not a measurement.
{"formula": "Y3Ni7Ge4", "space_group": "C2/m", "property": "electric field gradients and quadrupole couplings", "method": {"name": "r²SCAN", "program": "our DFT code", "known_error": "In our tests on 74 crystals, 83 quadrupole couplings of various elements lay typically 10% from the measured ones, and within 25% four times in five, though small ones can be far off."}, "notes": ["The gradients are for atoms at rest. Vzz is the tensor's principal value of largest size. A coupling is the size of eQVzz/h, for the isotope's tabulated quadrupole moment Q (Stone, IAEA, INDC(NDS)-0833, 2021). A site's number counts its element's sites in the structure's order.", "The gradient at Ni1, Ni2, Ni3 and Ni4 is less sure than the known error says. In our repeats of gradients over 0.3 × 10²¹ V/m² that passed our other checks, our DFT code's and VASP's sizes differed by over a quarter at 17 of 48 sites of Ni and 12 of 44 of Ir, against 4% of all others."], "caution": "Some of these results are doubtful; see the notes after them.", "values": {"sites": {"Y1": {"Vzz_1e21_V_per_m2": -6.04, "asymmetry": 0.68}, "Y2": {"Vzz_1e21_V_per_m2": -3.39, "asymmetry": 0.31}, "Ni1": {"Vzz_1e21_V_per_m2": -1.58, "asymmetry": 0.86, "isotope": "61Ni", "quadrupole_coupling_size_MHz": 6.2, "highest_NQR_line_MHz": 3.46}, "Ni2": {"Vzz_1e21_V_per_m2": -3.98, "asymmetry": 0.4, "isotope": "61Ni", "quadrupole_coupling_size_MHz": 15.6, "highest_NQR_line_MHz": 8.01}, "Ni3": {"Vzz_1e21_V_per_m2": -2.72, "asymmetry": 0.3, "isotope": "61Ni", "quadrupole_coupling_size_MHz": 10.7, "highest_NQR_line_MHz": 5.41}, "Ni4": {"Vzz_1e21_V_per_m2": -3.36, "asymmetry": 0.26, "isotope": "61Ni", "quadrupole_coupling_size_MHz": 13.2, "highest_NQR_line_MHz": 6.66}, "Ge1": {"Vzz_1e21_V_per_m2": 3.53, "asymmetry": 0.76, "Vzz_axis": "towards a neighbouring Ni", "isotope": "73Ge", "quadrupole_coupling_size_MHz": 16.7, "highest_NQR_line_MHz": 2.66}, "Ge2": {"Vzz_1e21_V_per_m2": 8.41, "asymmetry": 0.2, "Vzz_axis": "at 80° to its shortest bond (to Ni)", "isotope": "73Ge", "quadrupole_coupling_size_MHz": 39.9, "highest_NQR_line_MHz": 6.62}}}, "structure": {"cell": {"a": 14.943, "b": 3.987, "c": 8.794, "beta": 125.99}, "sites": [["Y", "2a", 0, 0, 0], ["Y", "4i", 0.3193, 0, 0.3107], ["Ni", "2c", 0, 0, 0.5], ["Ni", "4i", 0.128, 0, 0.8577], ["Ni", "4i", 0.315, 0, 0.6683], ["Ni", "4i", 0.4989, 0, 0.7181], ["Ge", "4i", 0.119, 0, 0.3995], ["Ge", "4i", 0.3318, 0, 0.9675]], "relaxed_in": "r²SCAN", "starting_structure": "a calculated one from the Alexandria database"}, "ground_state": {"method": "r²SCAN", "program": "our DFT code", "energy_above_hull_meV_per_atom": 43, "magnetic_order": "none"}, "notes_on_the_results": {"notes": ["By Löwdin's projections, Ge1's p orbital along the axis of Vzz holds 1.09 electrons, and the two across it 1.12 each on average; Ge2's p orbital along the axis of Vzz holds 1.03 electrons, and the two across it 1.12 each on average. These counts move charge from anions to cations, so they compare only between sites with like neighbours, and to about 0.03 electron. In our tests an imbalance of under 0.2 electron followed the gradient poorly.", "At Y1, Y2, Ni1, Ni2, Ni3 and Ni4, a coarser mesh of k-points may change the gradient by up to a quarter, or by 0.04 × 10²¹ V/m² where it is small.", "Where the asymmetry is near 1, Vzz's sign and axis say little."]}, "run_times": {"this_property": ["Our DFT code, r²SCAN single point with electric field gradients, 2 runs (14 atoms): 19 s (432 k-points) and 93 s (1,080 k-points) on 16 vCPUs.", "Our DFT code, r²SCAN single point (14 atoms, 432 k-points): 38 s on 16 vCPUs (AMD EPYC).", "Together these used 40 vCPU-minutes."]}}